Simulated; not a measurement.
{"formula": "Ag2BeSnSe4", "space_group": "I-4", "property": "lattice thermal conductivity", "of": {"temperature_K": 600}, "method": {"name": "the phonons' Boltzmann equation with three-phonon, four-phonon and isotope scattering, and wave-like tunnelling between branches, on forces from r²SCAN+rVV10", "program": "The DFT code, phono3py 4.13 and FourPhonon 1.3, with our own scripts for the force constants", "known_error": "In our tests near 300 K, some in PBEsol, crystals that were too anharmonic for this method or had imaginary modes came out at 0.3 to 4 times the measured value."}, "notes": ["The crystal is taken as perfectly ordered, and any mixing of its elements on one kind of site, as in a solid solution, would usually lower the conductivity, and greatly if their masses differ widely.", "An element's sites are numbered in the order in which the structure lists them.", "Wavevectors q are in the reciprocal axes of the conventional cell.", "The values leave out spin–orbit coupling.", "The remaining notes are on the crystal's structure and ground state.", "r²SCAN+rVV10 puts Cu's and Ag's filled d levels too high, so such a compound's gap is typically 0.6 to 1.1 eV too narrow, and can close."], "caution": "Some of these results are doubtful; see the notes after them.", "structure": {"cell": {"a": 5.965, "c": 10.844}, "sites": [["Ag", "2a", 0, 0, 0], ["Ag", "2c", 0, 0.5, 0.25], ["Be", "2b", 0, 0, 0.5], ["Sn", "2d", 0, 0.5, 0.75], ["Se", "8g", 0.2159, 0.227, 0.6127]], "relaxed_in": "r²SCAN+rVV10", "starting_structure": "a calculated one from the Alexandria database"}, "values": {"conductivity_W_per_m_K": null}, "ground_state": {"method": "r²SCAN+rVV10", "program": "dft", "energy_above_hull_meV_per_atom": 15, "magnetic_order": "none"}, "notes_on_the_results": {"notes": ["The conductivity isn't settled, since in displacements as large as thermal motion's at 600 K the cubic forces are 31.2% of the harmonic ones, and we trust force constants of the lattice at rest only up to 30%. The fitted force constants give no imaginary phonon.", "Its phonons' widths are on average 11.6% of their frequencies, where we trust this perturbation theory only up to 8%. Without four-phonon scattering, whose calculated rates are unsure once they are so high, the mean width would be 7.0%. The solution itself came to 0.39 W/(m K), as a mean over directions. That and the figures below may be far off, and count as no values. In our tests, crystals that were too anharmonic mostly came out at 0.4 to 0.9 times their measured conductivities, but CuI at 4 times. The force constants were fitted to the forces in 178 randomly displaced supercells, with Born charges found by perturbation theory with r²SCAN.", "By direction, the solution came to 0.42 W/(m K) in the plane of a and b, and 0.32 along c.", "The heat capacity is 1.68 MJ/(m³ K). In displacements as large as classical thermal motion's, the cubic forces are 31% of the harmonic ones. The strongest bonds set that figure, which says little of a loosely held atom. Over all the modes, most of which carry little heat, the phonons' widths are on average 11.6% of their frequencies, and would be 7.0% without four-phonon scattering. Four-phonon collisions make 46% of the scattering of those that carry the heat.", "Half of the heat is carried by phonons below 33 cm⁻¹, and nine tenths below 86, in a spectrum that reaches 487 and whose widest gap runs from 245 to 429. Half is carried by free paths of over 2.1 nm, in modes that hold 1.5% of the heat capacity. Half is carried by phonons that are faster than 1.3 km/s, and half by those that live longer than 1.7 ps. These medians follow whichever modes still carry the heat, so more scattering can raise them.", "By frequency, in steps of 20 cm⁻¹ from zero, the shares of the heat are 27, 35, 19, 8, 5, 0 and 2%, with 4% above 140. By branch, counted from the lowest at each wavevector, the first 6 carry 20, 23, 9, 7, 18 and 4%, and the other 18 together 18%.", "These are the 8 modes with the largest shares of the heat on this mesh of 1,210 wavevectors, each with its number of equivalent wavevectors, its frequency, speed and lifetime, and their joint share: branch 2 at q = (1/11, 0, 0), ×4, 10 cm⁻¹, 2.0 km/s, 32 ps, 6.9%; branch 1 at q = (1/11, 0, 1/5), ×8, 11 cm⁻¹, 1.3 km/s, 19 ps, 3.6%; branch 1 at q = (1/11, 1/11, 1/5), ×8, 14 cm⁻¹, 1.4 km/s, 12 ps, 2.2%; branch 5 at q = (1/11, 1/11, 1/5), ×8, 38 cm⁻¹, 3.0 km/s, 2.5 ps, 2.1%; branch 5 at q = (1/11, 1/11, 0), ×4, 29 cm⁻¹, 3.2 km/s, 4.2 ps, 2.1%; branch 1 at q = (1/11, 0, 0), ×4, 9 cm⁻¹, 1.6 km/s, 11 ps, 1.7%; branch 1 at q = (1/11, 1/11, 0), ×4, 10 cm⁻¹, 1.4 km/s, 17 ps, 1.7%; branch 5 at q = (1/11, 0, 1/5), ×8, 32 cm⁻¹, 2.7 km/s, 2.0 ps, 1.6%. The modes nearest Γ also stand for the longer waves that the mesh misses, so their shares, and those of the lowest frequencies, depend on the mesh. The four-phonon rates are sampled at random, so the lifetime and share of a mode that is scattered mostly that way can be far off.", "It would be 75% higher without four-phonon scattering, the same with one isotope of each element, and 1% lower by relaxation times, which treat every collision as resisting the flow. Tunnelling between modes gives 45% of it, or 0.17 W/(m K), which is left out of the shares of the heat above. Our own correction for the longest sound waves, which phono3py's mesh samples poorly, gives 6% of the conductivity. In grains of 100 nm, whose walls scatter every phonon, it is 0.37 W/(m K), or 95% as much. Of the heat in those grains, tunnelling aside, half is carried below 36 cm⁻¹ and nine tenths below 89, and the lowest three branches carry 49%. With the bulk crystal's tunnelling, the conductivity within such a grain is 0.40 W/(m K) along a, 0.40 along b and 0.31 along c. Tunnelling isn't calculated again for the mean values without four-phonon scattering, with one isotope of each element and in grains, but is held at 0.17 W/(m K).", "By the fitted force constants, the lowest optical mode at Γ is 23 cm⁻¹, moving the atoms mostly perpendicular to c, with 65% of its kinetic energy on Ag (33% on Ag1 and 31% on Ag2) and 32% on Se; and the lowest mode of the waves that double the cell, at the zone-boundary point q = (0, 0, 1), is 25 cm⁻¹, moving the atoms mostly perpendicular to c, with 67% of its kinetic energy on Ag (34% on Ag2 and 33% on Ag1) and 33% on Se. Under 40 cm⁻¹ the fit can be off by tens of cm⁻¹, and can hide a weak instability.", "At 600 K its phonons are strongly damped. Heat then also shifts their frequencies, which is left out, and can change the value by a third or more.", "A separate calculation of its harmonic spectrum, by frozen waves, found no imaginary mode at its own wavevectors."]}, "run_times": {"this_property": ["Drawing of randomly displaced supercells: 2 s on 4 vCPUs (AMD EPYC).", "r²SCAN+rVV10 single point, 144 runs: from 6 s (32 atoms, 2×2×2 k-mesh) to 40 s (40 atoms, 6 k-points) on 16 vCPUs, summing to 31 min.", "r²SCAN+rVV10 single point, 38 runs (24 atoms): from 15 s (9 k-points) to 30 s (12 k-points) on 4 vCPUs (AMD EPYC), summing to 14 min.", "r²SCAN DFPT permittivity and Born charges with their ground state (8 atoms, 128 k-points, 9×9×9 k-mesh for the density and further k-points of its own for the field's response): 70 s on 16 vCPUs (AMD EPYC).", "phono3py and FourPhonon, phonon Boltzmann transport with three-phonon scattering and randomly sampled four-phonon processes, after a fit of force constants to given forces (8 atoms, 1,210 three-phonon q-points): 2.3 min on 16 vCPUs (AMD EPYC).", "Together these used 10 vCPU-hours."]}}